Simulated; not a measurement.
{"formula": "TlPrP2S7", "space_group": "P2_1/c", "property": "electric field gradients and quadrupole couplings", "method": {"name": "r²SCAN+rVV10", "program": "our DFT code", "known_error": "In our tests on 74 crystals, 83 quadrupole couplings of various elements lay typically 10% from the measured ones, and within 25% four times in five, though small ones can be far off."}, "notes": ["The gradients are for atoms at rest. Vzz is the tensor's principal value of largest size. A coupling is the size of eQVzz/h, for the isotope's tabulated quadrupole moment Q (Stone, IAEA, INDC(NDS)-0833, 2021). A site's number counts its element's sites in the structure's order.", "Spin–orbit coupling is left out, which can move the gradients at and beside Tl. In our tests it moved some heavy elements' by next to nothing, and Bi's in Bi₂Se₃ by over half.", "We haven't compared a gradient at Tl with measurement, so the known error doesn't cover it.", "Any hyperfine field from the 4f moments of Pr is left out.", "The remaining notes are on the crystal's structure and ground state.", "Pr is calculated as trivalent, with its 4f electrons held in the core, so their moment and levels are left out. Its PAW file is pslibrary's, regenerated with an added f projector that was set by agreement with VASP.", "The gap in r²SCAN+rVV10 is usually too narrow, but the 4f levels that are left out, above all Pr's and Tb's, can really lie inside a wide gap, and make the real one narrower still.", "The ground state's values with spin–orbit coupling are our DFT code's without it, plus the changes that VASP finds in r²SCAN, since our DFT code can't add it with our PAW files that hold 4f electrons in the core."], "caution": "Some of these results are doubtful; see the notes after them.", "values": {"sites": {"Tl": {"Vzz_1e21_V_per_m2": -2.94, "asymmetry": 0.91}, "Pr": {"Vzz_1e21_V_per_m2": null}, "P1": {"Vzz_1e21_V_per_m2": 3.2, "asymmetry": 0.55}, "P2": {"Vzz_1e21_V_per_m2": 2.55, "asymmetry": 0.25}, "S1": {"Vzz_1e21_V_per_m2": 17.5, "asymmetry": 0.06, "Vzz_axis": "towards a neighbouring P", "isotope": "33S", "quadrupole_coupling_size_MHz": 29.4, "highest_NQR_line_MHz": 14.7}, "S2": {"Vzz_1e21_V_per_m2": 17.4, "asymmetry": 0.06, "Vzz_axis": "towards a neighbouring P", "isotope": "33S", "quadrupole_coupling_size_MHz": 29.3, "highest_NQR_line_MHz": 14.6}, "S3": {"Vzz_1e21_V_per_m2": 17.3, "asymmetry": 0.15, "Vzz_axis": "towards a neighbouring P", "isotope": "33S", "quadrupole_coupling_size_MHz": 29.0, "highest_NQR_line_MHz": 14.6}, "S4": {"Vzz_1e21_V_per_m2": -20.6, "asymmetry": 0.61, "Vzz_axis": "at 89° to its shortest bond (to P)", "isotope": "33S", "quadrupole_coupling_size_MHz": 34.5, "highest_NQR_line_MHz": 18.3}, "S5": {"Vzz_1e21_V_per_m2": 17.7, "asymmetry": 0.22, "Vzz_axis": "towards a neighbouring P", "isotope": "33S", "quadrupole_coupling_size_MHz": 29.8, "highest_NQR_line_MHz": 15.0}, "S6": {"Vzz_1e21_V_per_m2": 16.8, "asymmetry": 0.16, "Vzz_axis": "towards a neighbouring P", "isotope": "33S", "quadrupole_coupling_size_MHz": 28.2, "highest_NQR_line_MHz": 14.2}, "S7": {"Vzz_1e21_V_per_m2": 17.7, "asymmetry": 0.06, "Vzz_axis": "towards a neighbouring P", "isotope": "33S", "quadrupole_coupling_size_MHz": 29.7, "highest_NQR_line_MHz": 14.8}}}, "structure": {"cell": {"a": 9.668, "b": 12.28, "c": 9.052, "beta": 90.42}, "sites": [["Tl", "4e", 0.1044, 0.19, 0.1263], ["Pr", "4e", 0.355, 0.6432, 0.6085], ["P", "4e", 0.2209, 0.5982, 0.9776], ["P", "4e", 0.3108, 0.0387, 0.8006], ["S", "4e", 0.1219, 0.7038, 0.111], ["S", "4e", 0.1246, 0.5539, 0.7903], ["S", "4e", 0.1584, 0.5219, 0.4278], ["S", "4e", 0.2462, 0.0576, 0.5775], ["S", "4e", 0.3492, 0.1959, 0.8545], ["S", "4e", 0.4093, 0.6628, 0.9309], ["S", "4e", 0.479, 0.5601, 0.3178]], "relaxed_in": "r²SCAN+rVV10", "starting_structure": "a calculated one from the Materials Project"}, "ground_state": {"method": "r²SCAN+rVV10", "program": "our DFT code", "energy_above_hull_meV_per_atom": 0, "magnetic_order_without_4f_moments": "none"}, "notes_on_the_results": {"notes": ["In 10²¹ V/m², Vzz comes out as −6.63 (asymmetry 0.90) at Pr. That isn't given as a value, since the 4f electrons are frozen as a round shell, which leaves out their own gradient.", "By Löwdin's projections, S4's p orbital along the axis of Vzz holds 1.82 electrons, and the two across it 1.27 each on average; S5's p orbital along the axis of Vzz holds 1.18 electrons, and the two across it 1.69 each on average; S7's p orbital along the axis of Vzz holds 1.19 electrons, and the two across it 1.70 each on average. These counts move charge from anions to cations, so they compare only between sites with like neighbours, and to about 0.03 electron. In our tests such counts followed large changes of a gradient, but not always those of about 10%.", "Where the asymmetry is near 1, Vzz's sign and axis say little."]}, "run_times": {"this_property": ["Our DFT code, r²SCAN+rVV10 single point with electric field gradients (44 atoms, 36 k-points): 35 s on 16 vCPUs (AMD EPYC).", "Our DFT code, r²SCAN+rVV10 single point (44 atoms, 36 k-points): 45 s on 16 vCPUs (AMD EPYC).", "Together these used 21 vCPU-minutes."]}}